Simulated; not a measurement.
{"material": "amorphous Hf₆₂Al₂₄La₁₄ oxide", "family": "amorphous high-κ oxides", "design": {"base": "Hf", "second": "La", "second_percent": 14, "third": "Al", "third_percent": 24, "fourth": null, "fourth_percent": 0, "nitrogen": 0}, "nominal_atomic_percent": {"Al": 8.54, "Hf": 22.06, "La": 4.98, "O": 64.41}, "method": "One cell of this glass, which learned potentials quenched from the melt and DFT then relaxed. One cell's values scatter about the glass's. Springs kept the hot anions from pairing. So fast a quench leaves more disorder than a real glass has, and the composition may really crystallise or unmix. VASP then calculated the cells in r²SCAN+rVV10 at one k-point, without spin. A cell counts as relaxed if no force is over 0.15 eV/Å. A learned potential proposes how the ions follow a strain or a field, and directions in which it slides are pinned. That can leave one cell's modulus a fifth too high. The moduli are Voigt's averages, an upper bound. Neighbours are counted within 1.32 times the cation's usual distance to its three nearest anions, and their means are over the cations. The mean bond length averages each kind of bond's median. The formation energy is from the elements' crystals and molecules, whose runs had their own cutoff and k-meshes, with no correction. The electrons' responses are plain r²SCAN's. The spectrum is of independent electrons on a finer mesh, with the empty bands raised by HSE06's shift. Tauc's line is fitted where α is 30,000 to 200,000 per cm, and no gap is given where it ends well below the cells' lowest transitions. The index is at 633 nm, from ε∞ in a finite field, with that spectrum's dispersion.", "check_against_measurements": {"summary": "Against measurements on dense films and bulk glasses of oxides and oxynitrides, this method's mean error, and its root-mean-square error in a change, were: density 1% low and 5% (45 cases); Young's modulus 18% low and 21% (29 cases); index 1% high and 3% (34 cases); dielectric constant κ 3% low and 37% (76 cases); Tauc gap 13% low and 23% (31 cases, and 1 with no value). Over amorphous materials of all sorts, they were 1% high and 2% for 50 bond lengths, and 1% high and 13% for 53 coordination numbers. No formation energy or thermal conductivity was compared.", "properties": {"density": {"bar": "met", "least_change_taken_as_resolved": "12%"}, "Young's modulus": {"bar": "missed, with an error in a change of 21% (23% among films), against a bar of 11% and 64% for predicting no change", "least_change_taken_as_resolved": "26%"}, "refractive index": {"bar": "missed, with an error in a change of 4.1% among films, against a bar of 3.5% and 19% for predicting no change", "least_change_taken_as_resolved": "7%"}, "dielectric constant κ": {"bar": "missed, with an error in a change of 37% (45% among films), against a bar of 15% and 90% for predicting no change", "least_change_taken_as_resolved": "57%"}, "Tauc gap": {"bar": "missed, with an error in a change of 23%, against a bar of 9% and 39% for predicting no change", "least_change_taken_as_resolved": "26%"}, "mean bond length": {"bar": "missed, with an error in a change of 2.7% among films, against a bar of 2% and 22% for predicting no change", "least_change_taken_as_resolved": "4%"}, "mean coordination number": {"bar": "missed, with an error in a change of 13% (15% among films), against a bar of 10% and 69% for predicting no change", "least_change_taken_as_resolved": "17%"}}}, "atoms_in_the_cell": {"Al": 9, "Hf": 23, "La": 5, "O": 67}, "density_g_per_cm3": 7.786, "youngs_modulus_gpa": 133.869, "mean_coordination": 5.973, "mean_bond_length_angstrom": 2.117, "formation_energy_ev_per_atom": -3.624, "static_dielectric_constant": 20.939, "refractive_index": 2.01, "tauc_gap_ev": 5.664, "bulk_modulus_gpa": 117.918, "shear_modulus_gpa": 51.064, "electronic_dielectric_constant": 3.933, "hse06_gap_between_levels_at_gamma_ev": 5.639, "failures": [], "structure_from_the_learned_potential": {"cubic_cell_side_angstrom": 10.927, "positions_angstrom": {"Al": [[9.95, 10.498, 0.302], [9.756, 7.678, 3.791], [2.8, 2.389, 6.816], [5.832, 1.668, 6.47], [6.711, 6.344, 9.895], [10.282, 2.698, 9.785], [8.572, 7.869, 0.931], [5.565, 9.816, 3.33], [5.338, 8.248, 0.458]], "Hf": [[3.79, 4.914, 2.733], [8.216, 0.746, 8.739], [3.408, 6.195, 10.727], [9.664, 8.132, 9.158], [10.015, 2.578, 6.356], [7.7, 3.497, 0.666], [1.851, 2.79, 3.614], [0.368, 10.7, 3.299], [0.781, 5.264, 5.482], [6.456, 6.512, 2.711], [10.164, 10.194, 6.26], [1.227, 4.993, 8.602], [0.343, 5.962, 1.352], [8.753, 4.514, 3.564], [3.13, 10.594, 5.662], [5.629, 0.851, 0.522], [2.877, 2.486, 10.837], [2.032, 7.978, 7.756], [0.867, 10.892, 8.777], [5.465, 3.488, 8.805], [5.778, 2.603, 3.215], [2.425, 10.014, 0.388], [7.081, 9.336, 6.501]], "La": [[8.158, 5.919, 6.681], [2.547, 7.962, 3.448], [4.471, 6.177, 6.328], [4.588, 10.367, 8.61], [8.209, 0.526, 3.809]], "O": [[5.118, 7.144, 9.83], [9.519, 3.712, 0.001], [8.093, 6.919, 8.942], [1.028, 1.437, 2.537], [10.073, 0.975, 10.135], [8.61, 3.639, 5.401], [4.622, 1.736, 9.801], [3.887, 2.921, 3.545], [0.243, 6.964, 8.447], [4.453, 6.564, 3.918], [9.851, 9.335, 4.391], [7.98, 2.764, 2.687], [3.551, 8.87, 6.761], [10.277, 0.917, 4.819], [2.199, 4.892, 4.064], [9.928, 7.017, 0.18], [1.438, 9.881, 4.864], [7.536, 6.014, 4.379], [0.25, 7.413, 2.768], [10.613, 4.61, 7.18], [6.963, 7.275, 0.514], [5.181, 0.03, 6.4], [4.867, 5.842, 1.24], [1.858, 0.847, 10.28], [10.499, 4.646, 2.609], [9.699, 10.123, 8.489], [6.244, 7.567, 6.567], [0.43, 9.634, 10.557], [8.74, 9.279, 10.803], [9.727, 10.742, 2.001], [0.392, 3.321, 4.973], [3.619, 0.718, 1.015], [0.13, 1.022, 7.213], [2.528, 1.634, 5.218], [8.899, 8.451, 6.762], [6.844, 9.658, 4.511], [2.528, 3.543, 1.57], [5.783, 4.558, 3.332], [4.515, 2.771, 6.997], [5.599, 8.43, 2.266], [8.374, 0.315, 6.482], [3.778, 4.179, 9.901], [5.519, 9.901, 10.791], [7.436, 1.477, 10.574], [2.889, 6.316, 8.568], [6.687, 1.983, 7.981], [6.923, 10.104, 8.377], [1.396, 5.632, 10.535], [6.057, 0.438, 2.517], [2.514, 9.397, 9.235], [6.011, 5.005, 7.595], [6.493, 1.906, 4.914], [1.948, 6.827, 6.007], [1.631, 9.674, 2.131], [1.055, 3.176, 9.552], [6.741, 4.554, 10.094], [9.264, 2.563, 8.301], [5.704, 2.809, 1.179], [10.036, 6.249, 4.887], [7.803, 5.178, 1.816], [3.484, 8.251, 0.543], [3.978, 9.936, 3.993], [8.4, 7.72, 2.652], [0.757, 9.401, 7.321], [2.395, 6.221, 1.76], [2.191, 4.059, 7.011], [2.681, 0.745, 7.61]]}}, "structure_relaxed_by_dft": {"cubic_cell_side_angstrom": 10.925, "positions_angstrom": {"Al": [[9.947, 10.492, 0.31], [9.739, 7.674, 3.779], [2.796, 2.394, 6.802], [5.828, 1.672, 6.479], [6.707, 6.335, 9.881], [10.282, 2.694, 9.796], [8.576, 7.856, 0.908], [5.564, 9.811, 3.328], [5.336, 8.239, 0.45]], "Hf": [[3.793, 4.923, 2.742], [8.214, 0.753, 8.749], [3.409, 6.191, 10.73], [9.652, 8.151, 9.106], [10.027, 2.578, 6.358], [7.697, 3.5, 0.675], [1.842, 2.804, 3.592], [0.366, 10.696, 3.294], [0.777, 5.264, 5.473], [6.457, 6.51, 2.697], [10.189, 10.191, 6.252], [1.22, 4.99, 8.602], [0.347, 5.953, 1.343], [8.764, 4.523, 3.574], [3.126, 10.601, 5.66], [5.638, 0.851, 0.523], [2.888, 2.48, 10.847], [2.021, 7.972, 7.771], [0.868, 10.899, 8.786], [5.464, 3.483, 8.811], [5.773, 2.603, 3.211], [2.437, 10.014, 0.397], [7.089, 9.359, 6.505]], "La": [[8.158, 5.913, 6.678], [2.529, 7.949, 3.47], [4.483, 6.214, 6.333], [4.573, 10.357, 8.607], [8.205, 0.547, 3.837]], "O": [[5.114, 7.133, 9.822], [9.519, 3.724, 0.004], [8.095, 6.902, 8.943], [1.04, 1.425, 2.524], [10.081, 0.976, 10.154], [8.613, 3.62, 5.394], [4.63, 1.715, 9.791], [3.879, 2.939, 3.538], [0.242, 6.953, 8.449], [4.454, 6.571, 3.924], [9.835, 9.323, 4.401], [7.962, 2.765, 2.686], [3.538, 8.873, 6.768], [10.283, 0.921, 4.803], [2.192, 4.908, 4.058], [9.937, 7.009, 0.173], [1.407, 9.89, 4.901], [7.519, 6.011, 4.383], [0.241, 7.397, 2.772], [10.601, 4.617, 7.172], [6.964, 7.264, 0.502], [5.192, 0.023, 6.398], [4.872, 5.854, 1.24], [1.883, 0.845, 10.277], [10.519, 4.617, 2.604], [9.698, 10.161, 8.485], [6.255, 7.588, 6.577], [0.442, 9.654, 10.573], [8.746, 9.273, 10.779], [9.714, 10.73, 2.011], [0.402, 3.317, 4.974], [3.626, 0.728, 1.024], [0.147, 1.021, 7.192], [2.541, 1.636, 5.199], [8.915, 8.45, 6.817], [6.84, 9.663, 4.513], [2.52, 3.555, 1.57], [5.78, 4.562, 3.306], [4.511, 2.769, 7.005], [5.6, 8.434, 2.255], [8.382, 0.304, 6.461], [3.781, 4.164, 9.897], [5.504, 9.9, 10.787], [7.443, 1.482, 10.577], [2.887, 6.308, 8.567], [6.695, 1.985, 7.981], [6.924, 10.113, 8.384], [1.401, 5.627, 10.53], [6.046, 0.438, 2.519], [2.506, 9.385, 9.239], [6.014, 5.004, 7.599], [6.477, 1.915, 4.919], [1.935, 6.836, 6.0], [1.641, 9.668, 2.143], [1.053, 3.167, 9.549], [6.731, 4.55, 10.101], [9.28, 2.552, 8.304], [5.694, 2.81, 1.169], [10.009, 6.223, 4.855], [7.821, 5.177, 1.823], [3.483, 8.243, 0.535], [3.972, 9.923, 3.996], [8.395, 7.713, 2.633], [0.729, 9.38, 7.361], [2.397, 6.22, 1.759], [2.178, 4.058, 6.995], [2.682, 0.745, 7.595]]}}, "run_times": ["melt and quench on the learned potential PET-MAD-S 1.6 (with VASP's single points, to correct its pressure), 6 runs (96 to 104 atoms): 3,396 to 7,679 s each on 4 vCPUs (AMD EPYC, Intel Xeon).", "r²SCAN+rVV10 relaxation in VASP, 6 runs (96 to 104 atoms): 369 to 1,918 s each on 16 vCPUs (AMD EPYC, Intel Xeon).", "r²SCAN response to a field in VASP, 4 runs (96 to 104 atoms): 1,145 to 2,404 s each on 16 vCPUs (AMD EPYC, Intel Xeon).", "r²SCAN+rVV10 force constants in VASP, 4 runs (96 to 104 atoms): 622 to 1,800 s each on 16 vCPUs (AMD EPYC, Intel Xeon).", "r²SCAN+rVV10 elastic constants in VASP, 6 runs (96 to 104 atoms): 1,087 to 6,030 s each on 16 vCPUs (AMD EPYC).", "HSE06 levels in VASP, 4 runs (96 to 104 atoms): 297 to 467 s each on 16 vCPUs (AMD EPYC).", "r²SCAN optical spectrum in VASP, 4 runs (96 to 104 atoms): 729 to 2,515 s each on 16 vCPUs (AMD EPYC, Intel Xeon)."]}